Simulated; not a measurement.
{"formula": "Ba5SrIn6", "space_group": "Immm", "property": "orbital make-up of the electronic states", "method": {"name": "r²SCAN, with Löwdin's projections of the states", "program": "our DFT code", "known_error": "In our tests on 61 crystals, our DFT code and VASP agreed within 0.05 eV on a centre and 1 point on a share nine times in ten, but another choice of orbitals often changes a share by 10 to 60% of itself, and typically moves a centre by 0.1 eV, or by 0.3 for an early metal's d and 0.7 for a metal's p."}, "notes": ["Our DFT code projects the states on free atoms' orbitals, made orthogonal by Löwdin's method, and our own script averages over energy, so counts and shares are approximate."], "caution": "Some of these results are doubtful; see the notes after them.", "values": {"filled_shells": null, "shares_at_the_fermi_level_percent": null}, "structure": {"cell": {"a": 6.066, "b": 8.309, "c": 18.131}, "sites": [["Ba", "2a", 0, 0, 0], ["Ba", "4i", 0, 0, 0.3204], ["Ba", "4j", 0.5, 0, 0.1579], ["Sr", "2d", 0.5, 0, 0.5], ["In", "4h", 0, 0.2077, 0.5], ["In", "8l", 0, 0.2775, 0.1614]], "relaxed_in": "r²SCAN", "starting_structure": "a calculated one from the Alexandria database"}, "ground_state": {"method": "r²SCAN", "program": "our DFT code", "energy_above_hull_meV_per_atom": 41, "magnetic_order": "antiferromagnetic"}, "notes_on_the_results": {"notes": ["A run for this analysis departs from the ground state's: a moment differs by 0.28 μB. So one of the two isn't converged, or they are in different states. For that reason its figures, which follow, don't count as the crystal's values. Filled states per atom, of the shells that this analysis covers, with their centre, and in brackets their mean energies around the 10% and the 90% mark: Ba 5p, 6.0 electrons at −14.11 eV (−14.50 to −13.85); In 5s, 1.6 electrons at −5.00 eV (−5.89 to −3.45); In 5p, 2.6 electrons at −1.04 eV (−4.25 to −0.27). Energies are from the Fermi level, and states are counted down to −17 eV. A shell may have gaps between its marks, and a little weight in a distant band can pull either one far out.", "A run for this analysis departs from the ground state's: a moment differs by 0.28 μB. So one of the two isn't converged, or they are in different states. For that reason its figures, which follow, don't count as the crystal's values. States at the Fermi level, per eV and per atom of each element: Ba 5d 0.140, Sr 4d 0.129, In 5s 0.013 and In 5p 0.201. So the states there are 31% Ba 5d, 6% Sr 4d, 3% In 5s, 54% In 5p and 5% in other orbitals. The d shells of Ba and Sr are wide enough to take in part of their neighbours' states, so their shares can be too high. All the states, of both spins, per eV and atom: 0.186 at the Fermi level. Below it they average 0.607 over 0.3 eV and 0.857 over 1.5 eV, and above it 0.583 and 0.668. Averaged over about 0.1 eV, the curve that gives those means has 0.596 at its own Fermi level, so the figures at the Fermi level depend much on how the states are smeared and sampled. Within 1.5 eV of the Fermi level, and averaged over about 0.1 eV, that density is highest (1.20) at the upper end of that range. It is lowest (0.49) at +0.30 eV.", "The remaining notes are on the crystal's structure and ground state.", "Only some starts reach its moments, and DFT often gives such a metal moments that the real one lacks, so this one's may not be real."]}, "run_times": {"this_property": ["Our DFT code, r²SCAN single point with density of states, 8 runs (12 atoms, 12×12×12 k-mesh for the density of states, spin-polarised): from 7.5 min (6×6×6 k-mesh) to 17 min (10×10×10 k-mesh) on 16 vCPUs (AMD EPYC), summing to 95 min.", "Of these, the runs added for the analysis of the shells (methods run: r²SCAN) used 12 vCPU-hours.", "Of these, the runs added for the analysis of the Fermi level (methods run: r²SCAN) used 13 vCPU-hours.", "A calculation may also rest on runs that weren't added for it."]}}